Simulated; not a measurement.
{"material": "amorphous Sr₀.₈Dy₀.₂O₁.₁ on GaN", "family": "amorphous insulators on GaN and silicon carbide", "design": {"channel": "GaN", "host": "Sr", "guest": "Dy", "share": 0.2, "nitrogen": 0}, "what": "one periodic stack of amorphous Sr₀.₈Dy₀.₂O₁.₁ and GaN(0001), with two interfaces", "formula": "Dy10Ga120Sr40H18N120O64", "method": "Quenched from the melt with the learned potential PET-MAD, and partly relaxed in r²SCAN (our DFT code) with the channel's inner planes held. The barriers use this stack's line-up, HSE06 edges for the channel, and dielectric-dependent PBE0 edges for the vibrating glass. The channel is two mirrored halves, whose backs are capped with hydrogen and face each other across a gap.", "check_against_measurements": {"summary": "Barriers for holes were compared with 18 photoemission values from three groups, mostly of simple oxides on GaN. A change of insulator within one group's values was 0.63 eV off, against 1.03 eV for predicting no change, but among the metal oxides alone it was hardly better than predicting no change. Barriers for electrons failed the same check (1.6 eV off, no better than no change), and oxynitrides, the interface's own dipole and the other properties are unchecked.", "properties": {"barrier for holes": {"bar": "missed, with an error in a change of 0.63 eV, where 0.5 was allowed and predicting no change gives 1.03", "least_change_taken_as_resolved": "0.65 eV"}}, "failed": {"barrier for electrons": "an error in a change of 1.63 eV, against a bar of 0.50 and 1.60 for predicting no change"}}, "known_limit": "Against 12 measured cases on GaN and SiC, ten of this method's conduction edges were within about 0.8 eV, as often high as low. MgO's was about 3 eV too low, and that of an oxide of Al and Ti 1.5 eV too high. So a change in the barrier for electrons between insulators was no better than predicting none. Where our DFT code holds a lanthanide's 4f shell in the core, it uses pslibrary's PAW files with an added f projector. That projector was set by agreement with VASP, so a repeat in VASP isn't wholly independent.", "caveats": ["The learned potential treated Dy as Y. DFT has Dy with its 4f shell in the core, so the edges leave out any 4f levels.", "By our own rule, a cell is partly crystallised if its cations' strongest Bragg peak is over half a perfect crystal's. Glassy ones have 0.15 to 0.4 of it, and some lie between.", "The hybrid's gaps of these glasses can miss those of real films by about 2 eV either way. Silica's is 9.9 eV against a measured 8.9 (Afanas'ev and Stesmans, 2000), and MgO's barriers on GaN are 2.3 eV for holes and 0.1 for electrons, against a measured 1.2 and 2.8 (Supardan and colleagues, 2019)."], "quench_ps": 13.8, "partly_crystallised": false, "strongest_bragg_peak_of_the_cations": 0.276, "barriers_ev": {"electrons": 0.954, "holes": 0.436}, "r2scan_gap_at_one_k_point_ev": 1.892, "largest_force_left_ev_angstrom": 0.081, "structure_from_learned_potential": {"lattice_angstrom": [[9.567, 5.524, 0.0], [-9.567, 5.524, 0.0], [0.0, 0.0, 51.827]], "sites_fractional": [["Ga", 0.9883, 0.4788, 0.5419], ["Ga", 0.1643, 0.832, 0.531], ["Ga", 0.0025, 0.9988, 0.5446], ["Ga", 0.1754, 0.3308, 0.5441], ["Ga", 0.3235, 0.657, 0.5423], ["Ga", 0.3371, 0.17, 0.5342], ["Ga", 0.512, 0.5169, 0.5447], ["Ga", 0.6793, 0.8431, 0.5415], ["Ga", 0.4957, 0.989, 0.5438], ["Ga", 0.6583, 0.3257, 0.5455], ["Ga", 0.8441, 0.6595, 0.5413], ["Ga", 0.8435, 0.1891, 0.5389], ["N", 0.1563, 0.659, 0.5289], ["N", 0.3359, 0.0004, 0.528], ["N", 0.1665, 0.1612, 0.529], ["N", 0.3386, 0.4985, 0.53], ["N", 0.4983, 0.8254, 0.53], ["N", 0.5024, 0.3403, 0.5301], ["N", 0.6817, 0.6742, 0.5294], ["N", 0.8453, 0.0154, 0.5295], ["N", 0.6601, 0.1609, 0.5304], ["N", 0.8262, 0.4857, 0.5289], ["N", 0.9989, 0.8352, 0.5278], ["N", 0.0188, 0.3376, 0.5266], ["Ga", 0.1655, 0.6615, 0.4905], ["Ga", 0.3366, 0.0014, 0.4894], ["Ga", 0.1637, 0.1663, 0.4911], ["Ga", 0.334, 0.4987, 0.4924], ["Ga", 0.5, 0.8318, 0.4922], ["Ga", 0.5038, 0.3381, 0.4915], ["Ga", 0.668, 0.6675, 0.492], ["Ga", 0.835, 0.0021, 0.4918], ["Ga", 0.6653, 0.1663, 0.492], ["Ga", 0.8323, 0.4977, 0.4916], ["Ga", 0.9958, 0.8338, 0.4902], ["Ga", 0.0027, 0.3338, 0.4902], ["N", 0.0, 0.5, 0.4789], ["N", 0.1667, 0.8333, 0.4789], ["N", 0.0, 0.0, 0.4789], ["N", 0.1667, 0.3333, 0.4789], ["N", 0.3333, 0.6667, 0.4789], ["N", 0.3333, 0.1667, 0.4789], ["N", 0.5, 0.5, 0.4789], ["N", 0.6667, 0.8333, 0.4789], ["N", 0.5, 0.0, 0.4789], ["N", 0.6667, 0.3333, 0.4789], ["N", 0.8333, 0.6667, 0.4789], ["N", 0.8333, 0.1667, 0.4789], ["Ga", 0.0, 0.5, 0.4411], ["Ga", 0.1667, 0.8333, 0.4411], ["Ga", 0.0, 0.0, 0.4411], ["Ga", 0.1667, 0.3333, 0.4411], ["Ga", 0.3333, 0.6667, 0.4411], ["Ga", 0.3333, 0.1667, 0.4411], ["Ga", 0.5, 0.5, 0.4411], ["Ga", 0.6667, 0.8333, 0.4411], ["Ga", 0.5, 0.0, 0.4411], ["Ga", 0.6667, 0.3333, 0.4411], ["Ga", 0.8333, 0.6667, 0.4411], ["Ga", 0.8333, 0.1667, 0.4411], ["N", 0.1667, 0.6667, 0.4288], ["N", 0.3333, 1.0, 0.4288], ["N", 0.1667, 0.1667, 0.4288], ["N", 0.3333, 0.5, 0.4288], ["N", 0.5, 0.8333, 0.4288], ["N", 0.5, 0.3333, 0.4288], ["N", 0.6667, 0.6667, 0.4288], ["N", 0.8333, 1.0, 0.4288], ["N", 0.6667, 0.1667, 0.4288], ["N", 0.8333, 0.5, 0.4288], ["N", 0.0, 0.8333, 0.4288], ["N", 1.0, 0.3333, 0.4288], ["Ga", 0.1667, 0.6667, 0.391], ["Ga", 0.3333, 1.0, 0.391], ["Ga", 0.1667, 0.1667, 0.391], ["Ga", 0.3333, 0.5, 0.391], ["Ga", 0.5, 0.8333, 0.391], ["Ga", 0.5, 0.3333, 0.391], ["Ga", 0.6667, 0.6667, 0.391], ["Ga", 0.8333, 1.0, 0.391], ["Ga", 0.6667, 0.1667, 0.391], ["Ga", 0.8333, 0.5, 0.391], ["Ga", 0.0, 0.8333, 0.391], ["Ga", 1.0, 0.3333, 0.391], ["N", 0.0, 0.5, 0.3787], ["N", 0.1667, 0.8333, 0.3787], ["N", 0.0, 0.0, 0.3787], ["N", 0.1667, 0.3333, 0.3787], ["N", 0.3333, 0.6667, 0.3787], ["N", 0.3333, 0.1667, 0.3787], ["N", 0.5, 0.5, 0.3787], ["N", 0.6667, 0.8333, 0.3787], ["N", 0.5, 0.0, 0.3787], ["N", 0.6667, 0.3333, 0.3787], ["N", 0.8333, 0.6667, 0.3787], ["N", 0.8333, 0.1667, 0.3787], ["Ga", 0.0, 0.5, 0.3409], ["Ga", 0.1667, 0.8333, 0.3409], ["Ga", 0.0, 0.0, 0.3409], ["Ga", 0.1667, 0.3333, 0.3409], ["Ga", 0.3333, 0.6667, 0.3409], ["Ga", 0.3333, 0.1667, 0.3409], ["Ga", 0.5, 0.5, 0.3409], ["Ga", 0.6667, 0.8333, 0.3409], ["Ga", 0.5, 0.0, 0.3409], ["Ga", 0.6667, 0.3333, 0.3409], ["Ga", 0.8333, 0.6667, 0.3409], ["Ga", 0.8333, 0.1667, 0.3409], ["N", 0.1667, 0.6667, 0.3286], ["N", 0.3333, 1.0, 0.3286], ["N", 0.1667, 0.1667, 0.3286], ["N", 0.3333, 0.5, 0.3286], ["N", 0.5, 0.8333, 0.3286], ["N", 0.5, 0.3333, 0.3286], ["N", 0.6667, 0.6667, 0.3286], ["N", 0.8333, 1.0, 0.3286], ["N", 0.6667, 0.1667, 0.3286], ["N", 0.8333, 0.5, 0.3286], ["N", 0.0, 0.8333, 0.3286], ["N", 1.0, 0.3333, 0.3286], ["H", 0.3333, 1.0, 0.3089], ["H", 0.1667, 0.1667, 0.3089], ["H", 0.3333, 0.5, 0.3089], ["H", 0.5, 0.8333, 0.3089], ["H", 0.6667, 0.6667, 0.3089], ["H", 0.6667, 0.1667, 0.3089], ["H", 0.8333, 0.5, 0.3089], ["H", 0.0, 0.8333, 0.3089], ["H", 1.0, 0.3333, 0.3089], ["Ga", 0.9956, 0.4998, 0.0009], ["Ga", 0.1715, 0.836, 0.009], ["Ga", 0.007, 0.0043, 0.9968], ["Ga", 0.165, 0.3326, 0.0067], ["Ga", 0.3236, 0.6763, 0.9995], ["Ga", 0.3512, 0.1633, 0.9971], ["Ga", 0.4891, 0.4966, 0.9994], ["Ga", 0.6589, 0.8454, 0.0001], ["Ga", 0.5114, 0.9879, 0.0001], ["Ga", 0.6694, 0.3439, 0.9995], ["Ga", 0.8361, 0.6712, 0.9983], ["Ga", 0.8328, 0.1657, 0.9959], ["N", 0.1589, 0.6638, 0.015], ["N", 0.3444, 0.9985, 0.0129], ["N", 0.1772, 0.1687, 0.0107], ["N", 0.3274, 0.5063, 0.012], ["N", 0.4912, 0.8224, 0.0156], ["N", 0.4992, 0.3359, 0.0125], ["N", 0.6634, 0.6713, 0.0095], ["N", 0.8392, 0.0032, 0.0108], ["N", 0.6682, 0.1708, 0.0106], ["N", 0.8335, 0.5062, 0.0132], ["N", 0.0032, 0.839, 0.0121], ["N", 0.9964, 0.3308, 0.0125], ["Ga", 0.1663, 0.6642, 0.0518], ["Ga", 0.3377, 0.0027, 0.0509], ["Ga", 0.1682, 0.1645, 0.0497], ["Ga", 0.3348, 0.503, 0.0504], ["Ga", 0.4992, 0.8323, 0.0516], ["Ga", 0.5002, 0.3336, 0.0497], ["Ga", 0.6662, 0.6677, 0.0487], ["Ga", 0.8344, 0.0013, 0.0489], ["Ga", 0.6677, 0.168, 0.0489], ["Ga", 0.8329, 0.5008, 0.0501], ["Ga", 0.9973, 0.8335, 0.0505], ["Ga", 0.9971, 0.3323, 0.0505], ["N", 0.0, 0.5, 0.0625], ["N", 0.1667, 0.8333, 0.0625], ["N", 0.0, 0.0, 0.0625], ["N", 0.1667, 0.3333, 0.0625], ["N", 0.3333, 0.6667, 0.0625], ["N", 0.3333, 0.1667, 0.0625], ["N", 0.5, 0.5, 0.0625], ["N", 0.6667, 0.8333, 0.0625], ["N", 0.5, 0.0, 0.0625], ["N", 0.6667, 0.3333, 0.0625], ["N", 0.8333, 0.6667, 0.0625], ["N", 0.8333, 0.1667, 0.0625], ["Ga", 0.0, 0.5, 0.1002], ["Ga", 0.1667, 0.8333, 0.1002], ["Ga", 0.0, 0.0, 0.1002], ["Ga", 0.1667, 0.3333, 0.1002], ["Ga", 0.3333, 0.6667, 0.1002], ["Ga", 0.3333, 0.1667, 0.1002], ["Ga", 0.5, 0.5, 0.1002], ["Ga", 0.6667, 0.8333, 0.1002], ["Ga", 0.5, 0.0, 0.1002], ["Ga", 0.6667, 0.3333, 0.1002], ["Ga", 0.8333, 0.6667, 0.1002], ["Ga", 0.8333, 0.1667, 0.1002], ["N", 0.1667, 0.6667, 0.1126], ["N", 0.3333, 1.0, 0.1126], ["N", 0.1667, 0.1667, 0.1126], ["N", 0.3333, 0.5, 0.1126], ["N", 0.5, 0.8333, 0.1126], ["N", 0.5, 0.3333, 0.1126], ["N", 0.6667, 0.6667, 0.1126], ["N", 0.8333, 1.0, 0.1126], ["N", 0.6667, 0.1667, 0.1126], ["N", 0.8333, 0.5, 0.1126], ["N", 0.0, 0.8333, 0.1126], ["N", 1.0, 0.3333, 0.1126], ["Ga", 0.1667, 0.6667, 0.1503], ["Ga", 0.3333, 1.0, 0.1503], ["Ga", 0.1667, 0.1667, 0.1503], ["Ga", 0.3333, 0.5, 0.1503], ["Ga", 0.5, 0.8333, 0.1503], ["Ga", 0.5, 0.3333, 0.1503], ["Ga", 0.6667, 0.6667, 0.1503], ["Ga", 0.8333, 1.0, 0.1503], ["Ga", 0.6667, 0.1667, 0.1503], ["Ga", 0.8333, 0.5, 0.1503], ["Ga", 0.0, 0.8333, 0.1503], ["Ga", 1.0, 0.3333, 0.1503], ["N", 0.0, 0.5, 0.1627], ["N", 0.1667, 0.8333, 0.1627], ["N", 0.0, 0.0, 0.1627], ["N", 0.1667, 0.3333, 0.1627], ["N", 0.3333, 0.6667, 0.1627], ["N", 0.3333, 0.1667, 0.1627], ["N", 0.5, 0.5, 0.1627], ["N", 0.6667, 0.8333, 0.1627], ["N", 0.5, 0.0, 0.1627], ["N", 0.6667, 0.3333, 0.1627], ["N", 0.8333, 0.6667, 0.1627], ["N", 0.8333, 0.1667, 0.1627], ["Ga", 0.0, 0.5, 0.2005], ["Ga", 0.1667, 0.8333, 0.2005], ["Ga", 0.0, 0.0, 0.2005], ["Ga", 0.1667, 0.3333, 0.2005], ["Ga", 0.3333, 0.6667, 0.2005], ["Ga", 0.3333, 0.1667, 0.2005], ["Ga", 0.5, 0.5, 0.2005], ["Ga", 0.6667, 0.8333, 0.2005], ["Ga", 0.5, 0.0, 0.2005], ["Ga", 0.6667, 0.3333, 0.2005], ["Ga", 0.8333, 0.6667, 0.2005], ["Ga", 0.8333, 0.1667, 0.2005], ["N", 0.1667, 0.6667, 0.2128], ["N", 0.3333, 1.0, 0.2128], ["N", 0.1667, 0.1667, 0.2128], ["N", 0.3333, 0.5, 0.2128], ["N", 0.5, 0.8333, 0.2128], ["N", 0.5, 0.3333, 0.2128], ["N", 0.6667, 0.6667, 0.2128], ["N", 0.8333, 1.0, 0.2128], ["N", 0.6667, 0.1667, 0.2128], ["N", 0.8333, 0.5, 0.2128], ["N", 0.0, 0.8333, 0.2128], ["N", 1.0, 0.3333, 0.2128], ["H", 0.3333, 1.0, 0.2325], ["H", 0.1667, 0.1667, 0.2325], ["H", 0.3333, 0.5, 0.2325], ["H", 0.5, 0.8333, 0.2325], ["H", 0.6667, 0.6667, 0.2325], ["H", 0.6667, 0.1667, 0.2325], ["H", 0.8333, 0.5, 0.2325], ["H", 0.0, 0.8333, 0.2325], ["H", 1.0, 0.3333, 0.2325], ["O", 0.7498, 0.5506, 0.6289], ["O", 0.1346, 0.4119, 0.8519], ["O", 0.907, 0.6509, 0.5741], ["O", 0.5675, 0.7987, 0.6983], ["O", 0.8978, 0.4539, 0.6824], ["Sr", 0.815, 0.133, 0.6559], ["O", 0.4307, 0.6363, 0.8796], ["Sr", 0.5032, 0.454, 0.6178], ["O", 0.8629, 0.2014, 0.9611], ["O", 0.2347, 0.1417, 0.8975], ["O", 0.6483, 0.9535, 0.6263], ["O", 0.2424, 0.9431, 0.6271], ["O", 0.8819, 0.1555, 0.7001], ["Sr", 0.0144, 0.9314, 0.788], ["O", 0.436, 0.9483, 0.5769], ["O", 0.3761, 0.9011, 0.741], ["Sr", 0.8119, 0.5008, 0.8881], ["Sr", 0.8022, 0.7575, 0.5982], ["Sr", 0.6246, 0.161, 0.9471], ["O", 0.0476, 0.5774, 0.6164], ["O", 0.3936, 0.5859, 0.6323], ["O", 0.7684, 0.2645, 0.7436], ["O", 0.3794, 0.1289, 0.9638], ["Sr", 0.7507, 0.5989, 0.8238], ["O", 0.8062, 0.9556, 0.89], ["Sr", 0.8646, 0.4978, 0.7652], ["O", 0.4503, 0.1994, 0.8409], ["Sr", 0.235, 0.2054, 0.942], ["Dy", 0.6514, 0.7109, 0.891], ["Sr", 0.0044, 0.0757, 0.7277], ["Dy", 0.0661, 0.2468, 0.8186], ["O", 0.0429, 0.1932, 0.6346], ["O", 0.1702, 0.2914, 0.5782], ["O", 0.628, 0.733, 0.8158], ["O", 0.8138, 0.7074, 0.8664], ["O", 0.0203, 0.522, 0.9668], ["Sr", 0.2009, 0.2682, 0.6741], ["Dy", 0.8239, 0.1601, 0.7756], ["Sr", 0.8688, 0.1136, 0.5966], ["O", 0.5483, 0.0922, 0.6715], ["O", 0.2484, 0.7993, 0.6796], ["Sr", 0.0289, 0.6569, 0.6561], ["O", 0.2413, 0.8736, 0.8686], ["Dy", 0.388, 0.2466, 0.806], ["Sr", 0.8382, 0.1869, 0.876], ["O", 0.0286, 0.0195, 0.9621], ["O", 0.0307, 0.1616, 0.7749], ["O", 0.1883, 0.0603, 0.6941], ["Sr", 0.212, 0.4285, 0.7627], ["Sr", 0.2148, 0.6536, 0.8814], ["O", 0.7375, 0.9637, 0.7523], ["O", 0.3913, 0.2439, 0.6457], ["Sr", 0.4958, 0.764, 0.5954], ["Sr", 0.5332, 0.8172, 0.7806], ["Sr", 0.3864, 0.6183, 0.9396], ["Sr", 0.6781, 0.7433, 0.7315], ["O", 0.6777, 0.372, 0.9648], ["Sr", 0.4989, 0.128, 0.7604], ["Sr", 0.1966, 0.7672, 0.774], ["O", 0.6038, 0.065, 0.8565], ["O", 0.9662, 0.6835, 0.7986], ["Dy", 0.3254, 0.0282, 0.6657], ["O", 0.8545, 0.6879, 0.9633], ["O", 0.3118, 0.7379, 0.9673], ["O", 0.0805, 0.5907, 0.7385], ["O", 0.0083, 0.9723, 0.5794], ["O", 0.6035, 0.4909, 0.9051], ["O", 0.7154, 0.8904, 0.5752], ["O", 0.5976, 0.0629, 0.7936], ["O", 0.619, 0.3129, 0.5802], ["Sr", 0.7507, 0.938, 0.8403], ["O", 0.2829, 0.0353, 0.7892], ["Sr", 0.2838, 0.3701, 0.884], ["Sr", 0.1702, 0.4538, 0.6099], ["O", 0.6224, 0.9545, 0.9738], ["Sr", 0.3253, 0.6701, 0.7162], ["Dy", 0.6509, 0.5372, 0.9457], ["O", 0.8935, 0.3296, 0.5689], ["Sr", 0.1442, 0.844, 0.718], ["O", 0.0163, 0.0417, 0.8323], ["Dy", 0.8314, 0.4505, 0.6009], ["Sr", 0.3919, 0.5875, 0.8308], ["Sr", 0.0442, 0.9371, 0.8719], ["Dy", 0.9838, 0.3905, 0.9349], ["O", 0.7851, 0.2819, 0.9112], ["O", 0.2664, 0.6315, 0.5757], ["O", 0.9926, 0.3946, 0.7873], ["Sr", 0.038, 0.5362, 0.8239], ["O", 0.2995, 0.7146, 0.8098], ["Sr", 0.4706, 0.8, 0.6581], ["O", 0.5488, 0.5766, 0.578], ["Sr", 0.6332, 0.0273, 0.7138], ["Sr", 0.6739, 0.349, 0.6621], ["Sr", 0.1849, 0.1241, 0.6099], ["Dy", 0.669, 0.2279, 0.8262], ["Sr", 0.1719, 0.7809, 0.5912], ["O", 0.6376, 0.7275, 0.9325], ["O", 0.0376, 0.5922, 0.9124], ["Sr", 0.8147, 0.9653, 0.9403], ["O", 0.8133, 0.4231, 0.8453], ["O", 0.4479, 0.4707, 0.9646], ["Sr", 0.4217, 0.1057, 0.8829], ["O", 0.952, 0.842, 0.742], ["O", 0.2926, 0.3737, 0.8063], ["O", 0.1797, 0.3963, 0.9227], ["O", 0.6057, 0.3473, 0.7936], ["O", 0.8433, 0.1725, 0.822], ["Dy", 0.9598, 0.3744, 0.7138], ["Sr", 0.0882, 0.741, 0.9487], ["Sr", 0.5357, 0.1044, 0.612], ["O", 0.7682, 0.2738, 0.6265], ["O", 0.4422, 0.6279, 0.7514], ["O", 0.1647, 0.3817, 0.7147], ["Sr", 0.3733, 0.9399, 0.8291]]}, "structure_after_r2scan": {"lattice_angstrom": [[9.567, 5.524, 0.0], [-9.567, 5.524, 0.0], [0.0, 0.0, 51.827]], "sites_fractional": [["Ga", 0.9879, 0.4784, 0.5425], ["Ga", 0.1649, 0.8335, 0.5316], ["Ga", 0.9987, 0.9959, 0.5443], ["Ga", 0.1794, 0.3316, 0.5447], ["Ga", 0.3178, 0.6557, 0.5421], ["Ga", 0.3353, 0.1713, 0.5355], ["Ga", 0.5092, 0.5171, 0.5447], ["Ga", 0.6749, 0.8426, 0.5419], ["Ga", 0.4924, 0.9887, 0.5436], ["Ga", 0.6548, 0.324, 0.5445], ["Ga", 0.8406, 0.6581, 0.5411], ["Ga", 0.843, 0.188, 0.5397], ["N", 0.1534, 0.6594, 0.5283], ["N", 0.3352, 0.0027, 0.5278], ["N", 0.1638, 0.1603, 0.5293], ["N", 0.3373, 0.5, 0.5298], ["N", 0.4945, 0.8246, 0.53], ["N", 0.4999, 0.3414, 0.5296], ["N", 0.6797, 0.675, 0.5295], ["N", 0.842, 0.0136, 0.5297], ["N", 0.6601, 0.16, 0.5304], ["N", 0.8259, 0.4845, 0.529], ["N", 0.9975, 0.8331, 0.5279], ["N", 0.0186, 0.3367, 0.5275], ["Ga", 0.165, 0.662, 0.4905], ["Ga", 0.3366, 0.0022, 0.4896], ["Ga", 0.1637, 0.1662, 0.4915], ["Ga", 0.334, 0.499, 0.4924], ["Ga", 0.4995, 0.8316, 0.4923], ["Ga", 0.5029, 0.3378, 0.4915], ["Ga", 0.6678, 0.6676, 0.4921], ["Ga", 0.8347, 0.0021, 0.4921], ["Ga", 0.6655, 0.166, 0.4922], ["Ga", 0.8325, 0.4976, 0.4918], ["Ga", 0.996, 0.8336, 0.4904], ["Ga", 0.0034, 0.3341, 0.4909], ["N", 0.0, 0.5, 0.4789], ["N", 0.1667, 0.8333, 0.4789], ["N", 0.0, 0.0, 0.4789], ["N", 0.1667, 0.3333, 0.4789], ["N", 0.3333, 0.6667, 0.4789], ["N", 0.3333, 0.1667, 0.4789], ["N", 0.5, 0.5, 0.4789], ["N", 0.6667, 0.8333, 0.4789], ["N", 0.5, 0.0, 0.4789], ["N", 0.6667, 0.3333, 0.4789], ["N", 0.8333, 0.6667, 0.4789], ["N", 0.8333, 0.1667, 0.4789], ["Ga", 0.0, 0.5, 0.4411], ["Ga", 0.1667, 0.8333, 0.4411], ["Ga", 0.0, 0.0, 0.4411], ["Ga", 0.1667, 0.3333, 0.4411], ["Ga", 0.3333, 0.6667, 0.4411], ["Ga", 0.3333, 0.1667, 0.4411], ["Ga", 0.5, 0.5, 0.4411], ["Ga", 0.6667, 0.8333, 0.4411], ["Ga", 0.5, 0.0, 0.4411], ["Ga", 0.6667, 0.3333, 0.4411], ["Ga", 0.8333, 0.6667, 0.4411], ["Ga", 0.8333, 0.1667, 0.4411], ["N", 0.1667, 0.6667, 0.4288], ["N", 0.3333, 1.0, 0.4288], ["N", 0.1667, 0.1667, 0.4288], ["N", 0.3333, 0.5, 0.4288], ["N", 0.5, 0.8333, 0.4288], ["N", 0.5, 0.3333, 0.4288], ["N", 0.6667, 0.6667, 0.4288], ["N", 0.8333, 1.0, 0.4288], ["N", 0.6667, 0.1667, 0.4288], ["N", 0.8333, 0.5, 0.4288], ["N", 0.0, 0.8333, 0.4288], ["N", 1.0, 0.3333, 0.4288], ["Ga", 0.1667, 0.6667, 0.391], ["Ga", 0.3333, 1.0, 0.391], ["Ga", 0.1667, 0.1667, 0.391], ["Ga", 0.3333, 0.5, 0.391], ["Ga", 0.5, 0.8333, 0.391], ["Ga", 0.5, 0.3333, 0.391], ["Ga", 0.6667, 0.6667, 0.391], ["Ga", 0.8333, 1.0, 0.391], ["Ga", 0.6667, 0.1667, 0.391], ["Ga", 0.8333, 0.5, 0.391], ["Ga", 0.0, 0.8333, 0.391], ["Ga", 1.0, 0.3333, 0.391], ["N", 0.0, 0.5, 0.3787], ["N", 0.1667, 0.8333, 0.3787], ["N", 0.0, 0.0, 0.3787], ["N", 0.1667, 0.3333, 0.3787], ["N", 0.3333, 0.6667, 0.3787], ["N", 0.3333, 0.1667, 0.3787], ["N", 0.5, 0.5, 0.3787], ["N", 0.6667, 0.8333, 0.3787], ["N", 0.5, 0.0, 0.3787], ["N", 0.6667, 0.3333, 0.3787], ["N", 0.8333, 0.6667, 0.3787], ["N", 0.8333, 0.1667, 0.3787], ["Ga", 0.0, 0.5, 0.3409], ["Ga", 0.1667, 0.8333, 0.3409], ["Ga", 0.0, 0.0, 0.3409], ["Ga", 0.1667, 0.3333, 0.3409], ["Ga", 0.3333, 0.6667, 0.3409], ["Ga", 0.3333, 0.1667, 0.3409], ["Ga", 0.5, 0.5, 0.3409], ["Ga", 0.6667, 0.8333, 0.3409], ["Ga", 0.5, 0.0, 0.3409], ["Ga", 0.6667, 0.3333, 0.3409], ["Ga", 0.8333, 0.6667, 0.3409], ["Ga", 0.8333, 0.1667, 0.3409], ["N", 0.1667, 0.6667, 0.3286], ["N", 0.3333, 1.0, 0.3286], ["N", 0.1667, 0.1667, 0.3286], ["N", 0.3333, 0.5, 0.3286], ["N", 0.5, 0.8333, 0.3286], ["N", 0.5, 0.3333, 0.3286], ["N", 0.6667, 0.6667, 0.3286], ["N", 0.8333, 1.0, 0.3286], ["N", 0.6667, 0.1667, 0.3286], ["N", 0.8333, 0.5, 0.3286], ["N", 0.0, 0.8333, 0.3286], ["N", 1.0, 0.3333, 0.3286], ["H", 0.3333, 1.0, 0.3089], ["H", 0.1667, 0.1667, 0.3089], ["H", 0.3333, 0.5, 0.3089], ["H", 0.5, 0.8333, 0.3089], ["H", 0.6667, 0.6667, 0.3089], ["H", 0.6667, 0.1667, 0.3089], ["H", 0.8333, 0.5, 0.3089], ["H", 0.0, 0.8333, 0.3089], ["H", 1.0, 0.3333, 0.3089], ["Ga", 0.9951, 0.4987, 0.0006], ["Ga", 0.1713, 0.8357, 0.0081], ["Ga", 0.0034, 0.0026, 0.9967], ["Ga", 0.1647, 0.3325, 0.0063], ["Ga", 0.3231, 0.6761, 0.9992], ["Ga", 0.3487, 0.1627, 0.997], ["Ga", 0.4874, 0.4955, 0.9994], ["Ga", 0.6573, 0.8448, 0.9998], ["Ga", 0.5098, 0.9871, 1.0], ["Ga", 0.6681, 0.3431, 0.9994], ["Ga", 0.8352, 0.6706, 0.998], ["Ga", 0.8322, 0.1657, 0.9961], ["N", 0.1582, 0.6635, 0.0148], ["N", 0.3437, 0.9981, 0.0127], ["N", 0.175, 0.1675, 0.0106], ["N", 0.3268, 0.5062, 0.0121], ["N", 0.4905, 0.8222, 0.0156], ["N", 0.4978, 0.3349, 0.0125], ["N", 0.6624, 0.6706, 0.0094], ["N", 0.8367, 0.0023, 0.011], ["N", 0.6671, 0.17, 0.0107], ["N", 0.8331, 0.5055, 0.0129], ["N", 0.0026, 0.8381, 0.0119], ["N", 0.9962, 0.3305, 0.0125], ["Ga", 0.1661, 0.6644, 0.0515], ["Ga", 0.3376, 0.0024, 0.0506], ["Ga", 0.168, 0.1645, 0.0495], ["Ga", 0.3345, 0.503, 0.0502], ["Ga", 0.4991, 0.8322, 0.0515], ["Ga", 0.5001, 0.3334, 0.0496], ["Ga", 0.666, 0.6677, 0.0485], ["Ga", 0.8339, 0.0011, 0.0489], ["Ga", 0.6674, 0.1679, 0.0488], ["Ga", 0.8329, 0.5008, 0.0499], ["Ga", 0.9974, 0.8335, 0.0502], ["Ga", 0.9971, 0.3323, 0.0503], ["N", 0.0, 0.5, 0.0625], ["N", 0.1667, 0.8333, 0.0625], ["N", 0.0, 0.0, 0.0625], ["N", 0.1667, 0.3333, 0.0625], ["N", 0.3333, 0.6667, 0.0625], ["N", 0.3333, 0.1667, 0.0625], ["N", 0.5, 0.5, 0.0625], ["N", 0.6667, 0.8333, 0.0625], ["N", 0.5, 0.0, 0.0625], ["N", 0.6667, 0.3333, 0.0625], ["N", 0.8333, 0.6667, 0.0625], ["N", 0.8333, 0.1667, 0.0625], ["Ga", 0.0, 0.5, 0.1002], ["Ga", 0.1667, 0.8333, 0.1002], ["Ga", 0.0, 0.0, 0.1002], ["Ga", 0.1667, 0.3333, 0.1002], ["Ga", 0.3333, 0.6667, 0.1002], ["Ga", 0.3333, 0.1667, 0.1002], ["Ga", 0.5, 0.5, 0.1002], ["Ga", 0.6667, 0.8333, 0.1002], ["Ga", 0.5, 0.0, 0.1002], ["Ga", 0.6667, 0.3333, 0.1002], ["Ga", 0.8333, 0.6667, 0.1002], ["Ga", 0.8333, 0.1667, 0.1002], ["N", 0.1667, 0.6667, 0.1126], ["N", 0.3333, 1.0, 0.1126], ["N", 0.1667, 0.1667, 0.1126], ["N", 0.3333, 0.5, 0.1126], ["N", 0.5, 0.8333, 0.1126], ["N", 0.5, 0.3333, 0.1126], ["N", 0.6667, 0.6667, 0.1126], ["N", 0.8333, 1.0, 0.1126], ["N", 0.6667, 0.1667, 0.1126], ["N", 0.8333, 0.5, 0.1126], ["N", 0.0, 0.8333, 0.1126], ["N", 1.0, 0.3333, 0.1126], ["Ga", 0.1667, 0.6667, 0.1503], ["Ga", 0.3333, 1.0, 0.1503], ["Ga", 0.1667, 0.1667, 0.1503], ["Ga", 0.3333, 0.5, 0.1503], ["Ga", 0.5, 0.8333, 0.1503], ["Ga", 0.5, 0.3333, 0.1503], ["Ga", 0.6667, 0.6667, 0.1503], ["Ga", 0.8333, 1.0, 0.1503], ["Ga", 0.6667, 0.1667, 0.1503], ["Ga", 0.8333, 0.5, 0.1503], ["Ga", 0.0, 0.8333, 0.1503], ["Ga", 1.0, 0.3333, 0.1503], ["N", 0.0, 0.5, 0.1627], ["N", 0.1667, 0.8333, 0.1627], ["N", 0.0, 0.0, 0.1627], ["N", 0.1667, 0.3333, 0.1627], ["N", 0.3333, 0.6667, 0.1627], ["N", 0.3333, 0.1667, 0.1627], ["N", 0.5, 0.5, 0.1627], ["N", 0.6667, 0.8333, 0.1627], ["N", 0.5, 0.0, 0.1627], ["N", 0.6667, 0.3333, 0.1627], ["N", 0.8333, 0.6667, 0.1627], ["N", 0.8333, 0.1667, 0.1627], ["Ga", 0.0, 0.5, 0.2005], ["Ga", 0.1667, 0.8333, 0.2005], ["Ga", 0.0, 0.0, 0.2005], ["Ga", 0.1667, 0.3333, 0.2005], ["Ga", 0.3333, 0.6667, 0.2005], ["Ga", 0.3333, 0.1667, 0.2005], ["Ga", 0.5, 0.5, 0.2005], ["Ga", 0.6667, 0.8333, 0.2005], ["Ga", 0.5, 0.0, 0.2005], ["Ga", 0.6667, 0.3333, 0.2005], ["Ga", 0.8333, 0.6667, 0.2005], ["Ga", 0.8333, 0.1667, 0.2005], ["N", 0.1667, 0.6667, 0.2128], ["N", 0.3333, 1.0, 0.2128], ["N", 0.1667, 0.1667, 0.2128], ["N", 0.3333, 0.5, 0.2128], ["N", 0.5, 0.8333, 0.2128], ["N", 0.5, 0.3333, 0.2128], ["N", 0.6667, 0.6667, 0.2128], ["N", 0.8333, 1.0, 0.2128], ["N", 0.6667, 0.1667, 0.2128], ["N", 0.8333, 0.5, 0.2128], ["N", 0.0, 0.8333, 0.2128], ["N", 1.0, 0.3333, 0.2128], ["H", 0.3333, 1.0, 0.2325], ["H", 0.1667, 0.1667, 0.2325], ["H", 0.3333, 0.5, 0.2325], ["H", 0.5, 0.8333, 0.2325], ["H", 0.6667, 0.6667, 0.2325], ["H", 0.6667, 0.1667, 0.2325], ["H", 0.8333, 0.5, 0.2325], ["H", 0.0, 0.8333, 0.2325], ["H", 1.0, 0.3333, 0.2325], ["O", 0.7225, 0.5403, 0.6286], ["O", 0.106, 0.3916, 0.8517], ["O", 0.8901, 0.6442, 0.5744], ["O", 0.5327, 0.782, 0.6983], ["O", 0.859, 0.4111, 0.6807], ["Sr", 0.7872, 0.1443, 0.6578], ["O", 0.4125, 0.6167, 0.8792], ["Sr", 0.4691, 0.448, 0.6169], ["O", 0.8582, 0.1981, 0.9613], ["O", 0.2125, 0.1258, 0.8972], ["O", 0.6167, 0.9531, 0.627], ["O", 0.236, 0.9495, 0.6256], ["O", 0.852, 0.1379, 0.7011], ["Sr", 0.9816, 0.9093, 0.788], ["O", 0.4228, 0.9438, 0.5761], ["O", 0.3411, 0.8782, 0.7411], ["Sr", 0.7984, 0.4893, 0.8879], ["Sr", 0.7844, 0.7503, 0.5979], ["Sr", 0.6176, 0.1577, 0.9471], ["O", 0.0232, 0.5701, 0.6166], ["O", 0.3688, 0.5867, 0.6307], ["O", 0.7349, 0.2452, 0.7437], ["O", 0.3714, 0.1247, 0.9637], ["Sr", 0.7234, 0.5806, 0.8243], ["O", 0.7862, 0.9411, 0.8889], ["Sr", 0.8263, 0.4791, 0.7648], ["O", 0.4206, 0.1797, 0.8401], ["Sr", 0.2232, 0.1958, 0.9415], ["Dy", 0.6342, 0.6974, 0.8909], ["Sr", 0.9677, 0.0538, 0.7283], ["Dy", 0.0384, 0.225, 0.8181], ["O", 0.0114, 0.1928, 0.6336], ["O", 0.2045, 0.3053, 0.5787], ["O", 0.6017, 0.7162, 0.8156], ["O", 0.7944, 0.6917, 0.8663], ["O", 0.0195, 0.5164, 0.9665], ["Sr", 0.1632, 0.2522, 0.6749], ["Dy", 0.7939, 0.1447, 0.7757], ["Sr", 0.8205, 0.1068, 0.5997], ["O", 0.5149, 0.084, 0.6728], ["O", 0.2134, 0.7889, 0.6785], ["Sr", 0.9923, 0.6253, 0.6576], ["O", 0.2152, 0.8555, 0.8676], ["Dy", 0.3598, 0.2272, 0.8052], ["Sr", 0.816, 0.1747, 0.8746], ["O", 0.0173, 0.0141, 0.962], ["O", 0.9991, 0.1417, 0.7753], ["O", 0.1532, 0.0444, 0.6937], ["Sr", 0.1839, 0.4053, 0.7627], ["Sr", 0.1968, 0.6392, 0.8797], ["O", 0.7069, 0.9475, 0.7521], ["O", 0.3598, 0.2389, 0.647], ["Sr", 0.4775, 0.7626, 0.5952], ["Sr", 0.5036, 0.7982, 0.7804], ["Sr", 0.3734, 0.6069, 0.9389], ["Sr", 0.6475, 0.7275, 0.7312], ["O", 0.6729, 0.3696, 0.9648], ["Sr", 0.4681, 0.1055, 0.7603], ["Sr", 0.1616, 0.7411, 0.7733], ["O", 0.5766, 0.0482, 0.8564], ["O", 0.935, 0.663, 0.7982], ["Dy", 0.2939, 0.0177, 0.6658], ["O", 0.8513, 0.6849, 0.963], ["O", 0.3094, 0.736, 0.9671], ["O", 0.0398, 0.5765, 0.736], ["O", 0.0013, 0.9625, 0.5788], ["O", 0.5982, 0.4871, 0.906], ["O", 0.7022, 0.8909, 0.5757], ["O", 0.568, 0.0426, 0.7938], ["O", 0.6063, 0.3037, 0.5785], ["Sr", 0.7211, 0.9226, 0.8398], ["O", 0.2523, 0.0151, 0.789], ["Sr", 0.2551, 0.3508, 0.8831], ["Sr", 0.1449, 0.4451, 0.6085], ["O", 0.6174, 0.9509, 0.9734], ["Sr", 0.2929, 0.6522, 0.7163], ["Dy", 0.6445, 0.5359, 0.9459], ["O", 0.892, 0.3281, 0.5701], ["Sr", 0.111, 0.8274, 0.7177], ["O", 0.9867, 0.022, 0.8318], ["Dy", 0.8065, 0.4439, 0.6008], ["Sr", 0.3655, 0.5679, 0.8301], ["Sr", 0.0183, 0.9211, 0.8714], ["Dy", 0.9744, 0.3818, 0.9343], ["O", 0.7763, 0.2715, 0.9112], ["O", 0.2479, 0.6252, 0.5748], ["O", 0.9644, 0.3795, 0.7848], ["Sr", 0.0063, 0.5111, 0.8227], ["O", 0.2682, 0.6927, 0.8095], ["Sr", 0.4399, 0.7949, 0.6581], ["O", 0.5447, 0.5798, 0.5779], ["Sr", 0.6034, 0.0116, 0.7141], ["Sr", 0.6325, 0.337, 0.6616], ["Sr", 0.1588, 0.1195, 0.6104], ["Dy", 0.638, 0.2092, 0.8261], ["Sr", 0.1495, 0.7754, 0.5917], ["O", 0.626, 0.7219, 0.9324], ["O", 0.0268, 0.5806, 0.912], ["Sr", 0.8038, 0.961, 0.9393], ["O", 0.784, 0.4039, 0.8451], ["O", 0.442, 0.4674, 0.9649], ["Sr", 0.3951, 0.0841, 0.8818], ["O", 0.9155, 0.8207, 0.7416], ["O", 0.2645, 0.3548, 0.806], ["O", 0.1669, 0.383, 0.923], ["O", 0.5768, 0.3258, 0.7931], ["O", 0.8175, 0.1611, 0.8216], ["Dy", 0.9268, 0.356, 0.7149], ["Sr", 0.0821, 0.7327, 0.9478], ["Sr", 0.4997, 0.0967, 0.6117], ["O", 0.7321, 0.2661, 0.6262], ["O", 0.4109, 0.6092, 0.7511], ["O", 0.1343, 0.3698, 0.7148], ["Sr", 0.3413, 0.9207, 0.8275]]}, "definitions": "The barrier for holes is the channel's valence edge less the insulator's, and that for electrons is the insulator's conduction edge less the channel's. By our own rule, the glass's valence edge passes over one filled level for every 20 anions, which in oxides usually puts it 0.2 to 0.7 eV under the highest, and with nitrogen can put it further. Its conduction edge passes over up to as many empty levels that are spread over fewer than ten atoms.", "run_times": ["r²SCAN and HSE06 on the channel's crystal in our DFT code (4 atoms): 11 s on 16 vCPUs (Intel Xeon).", "melt, quench and vibrations of the glass with PET-MAD, 6 runs (105 atoms): 1,818 to 2,003 s each on 4 vCPUs (AMD EPYC).", "r²SCAN relaxation of the glass in our DFT code, 6 runs (105 atoms): 245 to 2,579 s each on 16 vCPUs (Intel Xeon).", "levels of the glass in our DFT code, once with HSE06 and twice with dielectric-dependent PBE0, 6 runs (105 atoms): 452 to 1,452 s each on 16 vCPUs (Intel Xeon).", "melt and quench of the insulator on the channel with PET-MAD, 10 runs (282 atoms): 1,209 to 2,496 s each on 16 vCPUs (AMD EPYC).", "r²SCAN relaxation of the stack in our DFT code, 10 runs (372 atoms): 518 to 2,574 s each on 16 vCPUs (Intel Xeon)."]}